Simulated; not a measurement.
{"formula": "Tl3PS4", "space_group": "Pnma", "property": "electric field gradients and quadrupole couplings", "method": {"name": "r²SCAN+rVV10", "program": "dft", "known_error": "In our tests on 74 crystals, 83 quadrupole couplings of various elements lay typically 10% from the measured ones, and within 25% four times in five, though small ones can be far off."}, "notes": ["The gradients are for atoms at rest. Vzz is the tensor's principal value of largest size. A coupling is the size of eQVzz/h, for the isotope's tabulated quadrupole moment Q (Stone, IAEA, INDC(NDS)-0833, 2021). A site's number counts its element's sites in the structure's order.", "Spin–orbit coupling is left out, which can move the gradients at and beside Tl. In our tests it moved some heavy elements' by next to nothing, and Bi's in Bi₂Se₃ by over half.", "We haven't compared a gradient at Tl1 and Tl2 with measurement, so the known error doesn't cover it.", "The remaining notes are on the crystal's structure and ground state.", "The gap in r²SCAN+rVV10 is typically 20 to 30% too narrow, by our tests.", "With spin–orbit coupling a gap in r²SCAN+rVV10 is usually too narrow, so it needn't be nearer the real one than the gap without."], "caution": "Some of these results are doubtful; see the notes after them.", "structure": {"cell": {"a": 8.758, "b": 10.754, "c": 8.992}, "sites": [["Tl", "4c", 0.1172, 0.25, 0.1114], ["Tl", "8d", 0.0571, 0.5474, 0.3029], ["P", "4c", 0.2222, 0.25, 0.5284], ["S", "4c", 0.0068, 0.25, 0.4396], ["S", "4c", 0.2003, 0.25, 0.7576], ["S", "8d", 0.161, 0.5939, 0.9659]], "relaxed_in": "r²SCAN+rVV10", "starting_structure": "a measured one from the Crystallography Open Database"}, "values": {"sites": {"Tl1": {"Vzz_1e21_V_per_m2": -8.42, "asymmetry": 0.88}, "Tl2": {"Vzz_1e21_V_per_m2": -4.13, "asymmetry": 0.69}, "P": {"Vzz_1e21_V_per_m2": 0.67, "asymmetry": 0.23}, "S1": {"Vzz_1e21_V_per_m2": 16.3, "asymmetry": 0.09, "Vzz_axis": "towards a neighbouring P", "isotope": "33S", "quadrupole_coupling_size_MHz": 27.3, "highest_NQR_line_MHz": 13.7}, "S2": {"Vzz_1e21_V_per_m2": 16.6, "asymmetry": 0.0, "Vzz_axis": "towards a neighbouring P", "isotope": "33S", "quadrupole_coupling_size_MHz": 27.9, "highest_NQR_line_MHz": 13.9}, "S3": {"Vzz_1e21_V_per_m2": 16.6, "asymmetry": 0.13, "Vzz_axis": "towards a neighbouring P", "isotope": "33S", "quadrupole_coupling_size_MHz": 27.9, "highest_NQR_line_MHz": 14.0}}}, "ground_state": {"method": "r²SCAN+rVV10", "program": "dft", "energy_above_hull_meV_per_atom": 0, "magnetic_order": "none"}, "notes_on_the_results": {"notes": ["By Löwdin's projections, S1's p orbital along the axis of Vzz holds 1.20 electrons, and the two across it 1.66 each on average; S2's p orbital along the axis of Vzz holds 1.20 electrons, and the two across it 1.66 each on average; S3's p orbital along the axis of Vzz holds 1.19 electrons, and the two across it 1.68 each on average. These counts move charge from anions to cations, so they compare only between sites with like neighbours, and to about 0.03 electron. In our tests such counts followed large changes of a gradient, but not always those of about 10%.", "Where the asymmetry is near 1, Vzz's sign and axis say little.", "The remaining notes are on the crystal's structure and ground state.", "The ground state's band edges weren't searched for again with spin–orbit coupling, so its gap with that may be too wide."]}, "run_times": {"this_property": ["r²SCAN+rVV10 single point with electric field gradients (32 atoms, 54 k-points): 20 s on 16 vCPUs (AMD EPYC).", "r²SCAN+rVV10 single point (32 atoms, 54 k-points): 35 s on 16 vCPUs (AMD EPYC).", "Together these used 15 vCPU-minutes."]}}